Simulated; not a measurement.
{"formula": "SnTe", "space_group": "Pnma", "property": "a calculation that gave no result", "of": {"calculation": "a search for hops corrected by DFT", "settings": {"ion": "Sn", "by": "vacancy", "directions": 1}}, "method": {"name": "a search for hops corrected by DFT, for the crystal as relaxed in r²SCAN+rVV10", "program": "UPET 0.3.1, and the DFT code"}, "caution": "The crystal's structure or ground state is in some doubt; see the notes after the results.", "structure": {"cell": {"a": 12.256, "b": 4.429, "c": 4.748}, "sites": [["Sn", "4c", 0.12, 0.25, 0.0922], ["Te", "4c", 0.358, 0.25, 0.0112]], "relaxed_in": "r²SCAN+rVV10", "starting_structure": "a calculated one from the Open Quantum Materials Database"}, "ground_state": {"method": "r²SCAN+rVV10", "program": "dft", "energy_above_hull_meV_per_atom": 13, "magnetic_order": "none"}, "notes_on_the_results": {"notes": ["No barrier is given for Sn by vacancies, since DFT didn't settle the saddle in 10 steps from the learned potential's structure. The search ran in the learned potential PET-MAD, in a supercell of 64 atoms that repeats every 13.0 Å, with the crystal's lattice held. The vacancy is made by removing Sn²⁺, against a uniform background charge. The crystal's gap is too narrow to tell whether the vacancy keeps that charge, or passes some of it to the bands. Energies are counted from the vacancy's lowest form, and the potential's values, in the same supercell, are in brackets. Those values and all of the potential's other figures below come from structures that the potential relaxed and DFT didn't. The hops calculated in r²SCAN+rVV10 are one of 4.55 Å along ⟨122⟩, with its saddle at 0.97 eV (1.06); one of 4.43 Å along b, at 1.07 eV (1.01); one of 3.78 Å, at 1.08 eV (0.95). DFT's steps broke off before they had settled the saddle at 0.97 eV, so that energy is only the last step's, and is no result. The potential's own energies, on structures that it relaxed and DFT didn't, give 0.95 eV in this supercell. Taken as they stand, DFT's give a path in the bc plane at 0.97 eV. That figure comes from a run that broke down, so it is no result. In the supercell the potential has 0.95 eV for the saddle that limits its own easiest path, and on the same structures, with no atom moved, a second potential, PET-OMat, has 0.84 eV.", "The remaining notes are on the crystal's structure and ground state.", "The crystal lies 13 meV per atom above another structure of this formula, a measured one (COD 4031692) in space group Fm-3m.", "In r²SCAN+rVV10, a gap as narrow as this crystal's is often half the real one, or less."]}, "run_times": {"this_calculation": ["The learned potential PET-MAD, relaxations and nudged elastic bands for a vacancy's hops, then single points of the smaller cell in PET-OMat (63 atoms, at least 5 paths, minima and saddles relaxed again with 319 atoms): 8.6 min on 16 vCPUs (AMD EPYC).", "The learned potential PET-MAD, finite-difference Hessian to precondition DFT's steps, 4 runs (63 atoms): 32 s to 1.9 min each on 4 vCPUs (AMD EPYC), summing to 4.7 min.", "r²SCAN+rVV10 single point, 17 runs (63 atoms, 4 k-points, charged cell): 21 to 30 s each on 16 vCPUs (AMD EPYC), summing to 6.8 min.", "Together these used 4.4 vCPU-hours."]}}